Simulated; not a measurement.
{"formula": "CmCl3", "space_group": "P6_3/m", "property": "dielectric response", "method": {"name": "r²SCAN finite displacements for the vibrations and the Born charges, by forces and Berry phases, and HSE06 perturbation theory for the electronic permittivity, at 0 K, in its magnetic order and averaged over that order's domains", "program": "dft", "known_error": "In our tests of this method on magnetic insulators in which HSE06 gave a value, most of them with a U, the electronic permittivity was typically 5% from the measured one (12 crystals, whose mean errors reached 10%), and the static one typically 7% (15, many measured at room temperature, whose mean errors reached 21%)."}, "notes": ["The indices and the reflectance, at normal incidence, hold well below the gap and above the vibrations, and the polarisability is by Clausius and Mossotti's relation. A single permittivity is a mean over directions, and the single index and the reflectance follow from the mean electronic permittivity. The principal indices are listed lowest first, and the birefringence is their spread.", "Tensors have x along a and y in the plane of a and b, and a Born tensor is that of the atom at its site's listed position, with a row for each direction of the field.", "The listed frequencies are harmonic, at Γ and transverse, with each degenerate set given once. Stability away from Γ wasn't calculated.", "The values leave out spin–orbit coupling.", "The remaining notes are on the crystal's structure and ground state.", "Nearly all the compounds of Cm from which the hull is built are copies of like elements' compounds, so a missing competing phase is likelier than usual.", "The gap of a halide in r²SCAN is typically 25 to 35% too narrow, by our tests.", "With spin–orbit coupling a gap in r²SCAN is usually too narrow, so it needn't be nearer the real one than the gap without.", "r²SCAN can choose the wrong magnetic order, or give one to a crystal that really has none."], "caution": "Some of these results are doubtful; see the notes after them.", "values": {"static_permittivity": 9.47, "electronic_permittivity": 3.64, "ionic_permittivity": 5.83, "refractive_index": 1.91, "principal_refractive_indices": [1.877, 1.877, 1.967], "birefringence": 0.09, "reflectance_below_the_gap": 0.097, "electronic_polarisability_Å3_per_formula_unit": 11.3, "static_permittivity_tensor": [[8.5, 0, 0], [0, 8.5, 0], [0, 0, 11.4]], "electronic_permittivity_tensor": [[3.52, 0, 0], [0, 3.52, 0], [0, 0, 3.87]], "born_charges_e": [{"site": "Cm", "mean": 3.96, "tensor": [[3.66, -0.03, 0], [0.03, 3.66, 0], [0, 0, 4.55]]}, {"site": "Cl", "mean": -1.32, "tensor": [[-0.65, 0, 0], [-0.02, -1.79, 0], [0, 0, -1.52]]}], "infrared_active_frequencies_cm-1": [135, 139, 201], "permittivity_that_each_adds": [2.51, 3.15, 0.17], "other_optical_frequencies_cm-1": [64, 80, 124, 168, 174, 181, 194, 220, 221, 221, 263], "highest_polar_longitudinal_frequency_cm-1": 231}, "structure": {"cell": {"a": 7.446, "c": 4.196}, "sites": [["Cm", "2c", "1/3", "2/3", 0.25], ["Cl", "6h", 0.3902, 0.0869, 0.25]], "relaxed_in": "r²SCAN", "starting_structure": "a measured one from the Crystallography Open Database"}, "ground_state": {"method": "r²SCAN", "program": "dft", "energy_above_hull_meV_per_atom": 0, "magnetic_order": "antiferromagnetic"}, "notes_on_the_results": {"notes": ["Perturbation theory here doesn't take r²SCAN with spin, so the electronic permittivity is HSE06's, on the same structure. The field's k-mesh was a little too coarse. So HSE06's response is corrected by half of the change that PBEsol+U shows from that mesh to a converged one, since HSE06's electronic permittivity changed by about that share in our tests. Uncorrected, the mean electronic permittivity is 3.61.", "Of the 5.83 that the ions add to the mean permittivity, 3.15 comes from the vibration at 139 cm⁻¹ (kinetic energy 72% Cl and 28% Cm) and 2.51 from that at 135 cm⁻¹ (70% Cl and 30% Cm). The polar vibrations' mean frequency, weighted by what each adds and taken over inverse squares, is 138 cm⁻¹.", "The lowest optical vibration's kinetic energy is 97% Cm, and the highest one's 100% Cl.", "The structure's symmetry forbids piezoelectricity.", "For comparison, the crystal was relaxed again and calculated wholly in PBEsol, with a U of 4 eV on Cm. Its volume there is 3.5% smaller. Its gap on the k-mesh is then 4.24 eV. That gives a mean electronic permittivity of 4.09 and a static one of 9.21, with the lowest vibration at 66 cm⁻¹. That relaxation, and any run in PBEsol with phonons or Berry phases, count in this record's times, but not in its values."]}, "run_times": {"this_property": ["r²SCAN finite-difference Γ-point phonons with their ground state (16 atoms, 3×3×3 k-mesh, spin-polarised): 4.6 min on 16 vCPUs (AMD EPYC).", "r²SCAN single point with Berry-phase polarisation (16 atoms, 3×3×3 k-mesh, spin-polarised): 73 s on 4 vCPUs (AMD EPYC).", "r²SCAN single point with Berry-phase polarisation, 8 runs (16 atoms, 3×3×3 k-mesh, spin-polarised): 62 to 82 s each on 16 vCPUs (AMD EPYC), summing to 9.3 min.", "HSE06 single point (16 atoms, 2×2×2 k-mesh, spin-polarised): 87 s on 16 vCPUs (AMD EPYC).", "HSE06 DFPT permittivity and Born charges with their ground state (16 atoms, 2×2×2 k-mesh, spin-polarised): 7.7 min on 32 vCPUs (AMD EPYC).", "PBEsol+U single point (16 atoms, 3×3×3 k-mesh, spin-polarised): 11 s on 4 vCPUs (AMD EPYC).", "PBEsol+U single point, 2 runs (16 atoms, 5×5×5 k-mesh, spin-polarised): 12 to 16 s each on 16 vCPUs (AMD EPYC).", "PBEsol+U single point with band energies, 4 runs (16 atoms, 5×5×5 k-mesh, spin-polarised): from 12 s (bands at 14 k-points) to 21 s (bands at 53 k-points) on 16 vCPUs (AMD EPYC), summing to 69 s.", "PBEsol+U DFPT permittivity and Born charges with their ground state, 2 runs (16 atoms, spin-polarised): 57 s (2×2×2 k-mesh) and 2.4 min (3×3×3 k-mesh, 4×4×4 k-mesh for the field's response in a reduced basis) on 16 vCPUs (AMD EPYC).", "PBEsol+U relaxation (16 atoms, 3×3×3 k-mesh, spin-polarised, 6 steps): 26 s on 16 vCPUs (AMD EPYC).", "PBEsol+U DFPT Γ-point phonons, permittivity and Born charges with their ground state (16 atoms, 3×3×3 k-mesh, 4×4×4 k-mesh for the field's response in a reduced basis, spin-polarised): 7.0 min on 16 vCPUs (AMD EPYC).", "Together these used 12 vCPU-hours."]}}